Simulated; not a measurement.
{"formula": "Li(O2)4", "space_group": "P2/m", "property": "plasma frequency and Fermi velocity", "method": {"name": "r²SCAN+rVV10", "program": "The DFT code and BoltzTraP2 26.3.1", "known_error": "In our tests on 28 metals, its plasma frequencies missed the measured ones by 13% in the median and were mostly too high, most of all in the magnets Fe and FeSn, at 1.7 and 2.6 times the measured."}, "notes": ["BoltzTraP2 interpolated the bands from 4006 irreducible k-points. The sums over the Fermi surface are at 300 K, without spin–orbit coupling. The plasma frequency is Drude's, unscreened. All electrons are taken to have one mean free path λ, which isn't calculated. Correlations that make electrons heavier are left out.", "These are the figures of the magnetic order that is given, and can change much with that order.", "The remaining notes are on the crystal's structure and ground state.", "r²SCAN+rVV10 can give a metal moments that are too large, or that the real one lacks, and can choose the wrong order."], "caution": "Some of these results are doubtful; see the notes after them.", "values": {"plasma_frequency_eV": 0.76, "rms_fermi_velocity_1e5_m_per_s": 1.36, "resistivity_times_mean_free_path_1e-16_ohm_m2": 138, "lowest_plasma_frequency_eV": 0.12, "highest_plasma_frequency_eV": 1.1, "resistivity_times_mean_free_path_along_best_axis_1e-16_ohm_m2": 78.5, "resistivity_times_mean_free_path_along_worst_axis_1e-16_ohm_m2": null}, "structure": {"cell": {"a": 4.127, "b": 5.707, "c": 4.862, "beta": 113.87}, "sites": [["Li", "1a", 0, 0, 0], ["O", "2m", 0.3346, 0, 0.4492], ["O", "2n", 0.3407, 0.5, 0.4442], ["O", "4o", 0.3366, 0.2509, 0.9455]], "relaxed_in": "r²SCAN+rVV10", "starting_structure": "a calculated one from the Alexandria database"}, "ground_state": {"method": "r²SCAN+rVV10", "program": "dft", "energy_above_hull_meV_per_atom": 51, "magnetic_order": "antiferromagnetic", "kind_of_order_is_decided_in_this_method": false}, "notes_on_the_results": {"notes": ["The plasma frequency is 1.10 eV along c, 0.70 along b and 0.12 normal to the bc plane, with a root mean square of 0.76. On their own k-mesh, these sums have 0.14 states per eV and atom at the Fermi level.", "The resistivity times λ is 78.5 × 10⁻¹⁶ Ω m² along c, 117 along b and 2000 normal to the bc plane, with a harmonic mean of 138. A product of over 999 isn't given as a value, since it is only rough, and the k-mesh's noise can make it far too low.", "A plasma frequency under 0.2 eV may be mostly the k-mesh's noise.", "In this method it has few carriers, whose number rests on a slight overlap of the bands, so these figures are only rough.", "The remaining notes are on the crystal's structure and ground state.", "The crystal's relaxation began in space group P1 with 9 atoms in the primitive cell, and ended within 0.03 Å of the higher symmetry of space group P2/m.", "Another structure of this formula, one from the Materials Project in space group R-3m, lies 7 meV per atom below the crystal.", "The magnetic order is undecided, since the lowest states are too close to rank with confidence.", "The crystal's O₂ or O₃ groups have unpaired electrons, which r²SCAN+rVV10 spreads into a band. The superoxides of K, Rb and Cs are really insulators (Kováčik et al., 2012, arXiv:1206.1423), and this crystal may well be one too."]}, "run_times": {"this_property": ["r²SCAN+rVV10 single point with band energies, 9 runs (18 atoms, 480 k-points, spin-polarised): from 60 s (bands at 320 k-points) to 2.6 min (bands at 1,336 k-points) on 16 vCPUs (AMD EPYC), summing to 14 min.", "BoltzTraP2, band interpolation and Boltzmann transport, 3 runs (18 atoms, 4 bands): from 3 s (508 irreducible k-points) to 7 s (1,346 irreducible k-points) on 4 vCPUs (AMD EPYC), summing to 14 s.", "BoltzTraP2, band interpolation and Boltzmann transport (18 atoms, 4 bands, 4,006 irreducible k-points): 38 s on 32 vCPUs (AMD EPYC).", "Together these used 4.1 vCPU-hours."]}}